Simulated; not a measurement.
{"formula": "Sr4Zn2GaSi5", "space_group": "P-6m2", "property": "plasma frequency and Fermi velocity", "method": {"name": "r²SCAN", "program": "The DFT code and BoltzTraP2 26.3.1", "known_error": "In our tests on 28 metals, its plasma frequencies missed the measured ones by 13% in the median and were mostly too high, most of all in the magnets Fe and FeSn, at 1.7 and 2.6 times the measured."}, "notes": ["BoltzTraP2 interpolated the bands from 384 irreducible k-points. The sums over the Fermi surface are at 300 K, without spin–orbit coupling. The plasma frequency is Drude's, unscreened. All electrons are taken to have one mean free path λ, which isn't calculated. Correlations that make electrons heavier are left out."], "structure": {"cell": {"a": 4.193, "c": 18.646}, "sites": [["Sr", "2g", 0, 0, 0.1306], ["Sr", "2g", 0, 0, 0.3749], ["Zn", "2h", "1/3", "2/3", 0.2525], ["Ga", "1e", "2/3", "1/3", 0], ["Si", "1c", "1/3", "2/3", 0], ["Si", "1d", "1/3", "2/3", 0.5], ["Si", "1f", "2/3", "1/3", 0.5], ["Si", "2i", "2/3", "1/3", 0.2518]], "relaxed_in": "r²SCAN", "starting_structure": "a calculated one, made by putting other elements into a structure from the Materials Project or the Crystallography Open Database and relaxing it with the learned potential PET-OMat"}, "values": {"plasma_frequency_eV": 3.75, "rms_fermi_velocity_1e5_m_per_s": 6.08, "resistivity_times_mean_free_path_1e-16_ohm_m2": 23.0, "lowest_plasma_frequency_eV": 0.3, "highest_plasma_frequency_eV": 4.58, "resistivity_times_mean_free_path_along_best_axis_1e-16_ohm_m2": 15.4, "resistivity_times_mean_free_path_along_worst_axis_1e-16_ohm_m2": null}, "ground_state": {"method": "r²SCAN", "program": "dft", "energy_above_hull_meV_per_atom": 42, "magnetic_order": "none"}, "notes_on_the_results": {"notes": ["The plasma frequency is 4.58 eV in the ab plane and 0.30 along c, with a root mean square of 3.75. On their own k-mesh, these sums have 0.34 states per eV and atom at the Fermi level.", "The resistivity times λ is 15.4 × 10⁻¹⁶ Ω m² in the ab plane and 3400 along c, with a harmonic mean of 23.0. A product of over 999 isn't given as a value, since it is only rough, and the k-mesh's noise can make it far too low."]}, "run_times": {"this_property": ["r²SCAN single point with band energies (12 atoms, 300 k-points, bands at 32 k-points): 27 s on 4 vCPUs (AMD EPYC).", "r²SCAN single point with band energies, 6 runs (12 atoms, 300 k-points): from 13 s (bands at 90 k-points) to 32 s (bands at 320 k-points) on 16 vCPUs (AMD EPYC), summing to 2.5 min.", "BoltzTraP2, band interpolation and Boltzmann transport, 4 runs (12 atoms): from 4 s (8 bands, 156 irreducible k-points) to 6 s (7 bands, 32 irreducible k-points) on 4 vCPUs (AMD EPYC), summing to 20 s.", "Together these used 43 vCPU-minutes."]}}